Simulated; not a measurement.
{"formula": "Zr3Ti2Ga3", "space_group": "P6_3/mcm", "property": "surface energy and work function", "of": {"face": "(0 0 0 1)", "termination": "half a plane of Ti, with Zr3Ga3 at 1.37 Å beneath it as cut"}, "method": {"name": "r²SCAN on a slab", "program": "dft", "known_error": "In our r²SCAN tests on four faces of Fe and Ni, work functions were 0.25 to 1.0 eV too low, and Fe's mean surface energy matched measurement; other magnets' are untested."}, "notes": ["The slab was started in the crystal's magnetic order, and no other was tried at the face.", "The surface stress is rough: in our test on one face of a metal, it went from 0.8 to 1.9 N/m with the mesh and the thickness.", "The moments are sizes, for each element's outermost atoms, however deep those lie. Each is within a sphere whose radius is about 0.4 of its atom's shortest bond, so a change in that bond at the face changes the value by that alone.", "The cut leaves half of one plane on each side, and a face that ends in a whole plane can have very different values.", "The cut breaks 11.0 Ti–Ga (2.78 Å), 11.0 Zr–Ga (3.01 Å), 11.0 Zr–Ti (3.35 Å), 11.0 Zr–Zr (3.36 Å), 5.5 Ga–Ga (3.17 Å) and 3.7 Ti–Ti (2.75 Å) bonds per nm², for the two new faces together.", "The slab is bare and stoichiometric. A learned potential (PET-OMat) chose its cut and starting positions, from which r²SCAN relaxed it. A reconstruction may have been missed, and no other thickness was tried.", "The remaining notes are on the crystal's structure and ground state.", "r²SCAN can give a metal moments that are too large, or that the real one lacks, and can choose the wrong order."], "caution": "The crystal's structure or ground state is in some doubt; see the notes after the results.", "structure": {"cell": {"a": 7.928, "c": 5.491}, "sites": [["Zr", "6g", 0.2443, 0, 0.25], ["Ti", "4d", "1/3", "2/3", 0], ["Ga", "6g", 0.5999, 0, 0.25]], "relaxed_in": "r²SCAN", "starting_structure": "a measured one from the Crystallography Open Database", "slab": {"atoms": 64, "thickness_A": 11.0, "surface_cell": {"a": 7.93, "b": 13.73, "gamma": 90.0}}}, "values": {"surface_energy_J_per_m2": 1.83, "work_function_eV": 3.53, "tensile_surface_stress_averaged_over_directions_N_per_m": 0.3, "outer_atoms_move_out_from_slab_middle_A": {"Ti": -0.2}, "moment_within_spheres_of_topmost_atoms_μB": {"Ti": 1.26}, "their_moment_within_spheres_in_the_crystal_μB": {"Ti": 0.59}}, "ground_state": {"method": "r²SCAN", "program": "dft", "energy_above_hull_meV_per_atom": 0, "magnetic_order": "ferromagnetic", "kind_of_order_is_decided_in_this_method": false}, "notes_on_the_results": {"notes": ["Another cut of this face gives 1.84 J/m², as the mean of its two sides.", "The remaining notes are on the crystal's structure and ground state.", "The magnetic order is undecided, since the lowest states are too close to rank with confidence."]}, "run_times": {"this_property": ["The learned potential PET-OMat, first guess at the structure, which DFT may not use (16 atoms): 9 s on 4 vCPUs (Intel Xeon).", "The learned potential PET-OMat, screening and relaxations of candidate slabs, 3 runs (at most 96 atoms): from 72 s (1 face) to 2.8 min (11 faces) on 16 vCPUs (AMD EPYC), summing to 5.2 min.", "r²SCAN relaxation in a fixed cell, 5 runs (spin-polarised, cell with vacuum): from 71 s (32 atoms, 25 k-points, 5 steps) to 11 min (48 atoms, 20 k-points, 7 steps) on 16 vCPUs (AMD EPYC), summing to 19 min.", "r²SCAN single point, 9 runs (spin-polarised): from 27 s (16 atoms, 588 k-points) to 9.7 min (48 atoms, 42 k-points, cell with vacuum) on 16 vCPUs (AMD EPYC), summing to 26 min.", "Together these used 13 vCPU-hours.", "These runs were for 5 cuts of its faces together."]}}